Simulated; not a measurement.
{"subject": "A step of wet etching: the Ga–Sb bond of Ga(OH)₂(H₂O)–SbH₂, attacked in water by H₂O₂, as an oxidant, with 3 further water molecules", "context": "The cluster is a free molecule that stands for one site of GaSb, with no lattice to hold it. A metal starts with at most four neighbours here, fewer than it has in many solids, and so may react far more easily than its film. Its levels include its uptake of water, which is taken to be fast, so they aren't like for like with a nonmetal's. It can take up only the case's own few waters, which it shares with any second metal, so it may still have too few. The etchant is met in peroxide baths. Clusters and etchants are crossed systematically, so this needn't be a workable etch, and one step's rate isn't a film's etch rate.", "cluster_smiles": "[OH][Ga:1]([OH])(<-[OH2])[SbH2:2]", "etchant_smiles": "[OH:3][OH:4]", "numbered_atoms": "1 is the centre, 2 leaves it, and 3 or an atom like it attacks, and parts from 4. Protons on N, O, S and halogens are free to move, so the names are of the starting forms.", "total_charge": 0, "method": {"search": "A learned potential (OrbMol-v2), with a correction for the solvent that we fitted to DFT, searched at random for the complexes, intermediates and saddles, with protons passing directly or by way of the other molecules. It kept only paths on which the named etchant breaks the named bond, though a water may bind the centre too, and which leave the cluster's other bonds whole. So an attack by another of the molecules, on another bond or on a capping group may be faster. Most of that search ran on a quicker network that we taught to copy the potential, which then refined the lowest. A second search tried more of the waters on each metal, and other ways of sharing them and their protons, at the minima and saddles of the likelier paths, and a third did so again at those that then seemed to decide the barrier. DFT converged those that seemed clearly lower, and ωB97M-V chose among them. B3LYP-D4 binds each of a metal's ligands about 10 kJ/mol more weakly than ωB97M-V. That, and its liking for H₃O⁺, were then allowed for in choosing those forms, the paths and the side wells. A further search sought only a 1,2-shift, in which the oxidant's O binds one end of the bond, and the other end moves on to it as the oxidant splits. All structures are closed shells, so no path by way of radicals, or of the solid's own electrons and holes, was searched.", "structures_and_vibrations": "B3LYP-D4 in PySCF, in a C-PCM continuum of water with SMD's radii (but at least 2 Å for metals), then converged the lowest candidates, followed each saddle downhill to both its ends by relaxations in short steps, and gave the vibrations, by differences of its forces. Its basis is def2-SVP on H to F, and def2-TZVP on heavier atoms without the main groups' f functions, with diffuse functions on N, chalcogens and halogens. Every structure, vibration and energy here is from DFT or beyond. ", "energies": "Final energies are single points by PySCF, in the def2-TZVPD basis with density fitting, in SMD's continuum of water at 25 °C, with SMD18's radii for Br and I and at least 2 Å for each metal. Elements past Kr have def2's scalar-relativistic core potentials, and there is no other relativity, no spin–orbit coupling and no counterpoise correction. The second continuum is C-PCM, with 1.2 times the van der Waals radii (1.32 Å for H, and at least 2.4 Å for metals) and no surface tensions. The values in a vacuum are on the same structures. There most ions with two or more negative charges don't bind their last electrons, which only the basis holds in. CCSD(T) is a composite estimate of its basis limit in a vacuum, with ωB97M-V's solvation energy added: Hartree–Fock in quadruple zeta, MP2's correlation extrapolated from triple and quadruple zeta (both by PySCF), and Psi4's DLPNO-CCSD(T) less its local MP2 in triple zeta, with its normal cut-offs, but for a tight one on pairs and looser ones on triples. The bases are jun-cc-pV(n+d)Z for H, B to F and Al to Cl, cc-pwCVnZ for the d block, and aug-cc-pwCVnZ less its highest diffuse shell for the heavier p block, with core potentials from Cu on. The d block's outer cores and the heavier p block's d shells are correlated, and other cores are frozen. On 14 small reactions of ours, the local approximation was 0.014 eV (0.6% of their mean size) from canonical CCSD(T) on average, and at most 0.04 eV (3%), and bound every complex a little too weakly.", "charges_and_bond_orders": "Charges, Wiberg's bond orders (both in intrinsic atomic orbitals) and frontier levels are ωB97M-V's in SMD. Atoms are numbered by their lines in that point's own structure, and angles are in degrees.", "free_energies": "A free energy adds to each method's energy the zero-point and thermal terms of a rigid rotor and harmonic oscillator, with Grimme's free-rotor entropy for soft modes, at 1 mol/L. Each state is the lowest arrangement that was found for it, with no symmetry number or entropy of conformers, so values are for one bond. Changes of conformer and of hydrogen bonds, the moves of protons away from an intermediate's centre or within the reactants' and products' complexes, and a metal's uptake of water are all taken to be fast.", "barriers_and_rates": "The barrier is the largest rise in free energy along the path, from the separate reactants, their complex, or any intermediate that is reached before that rise's top. B3LYP-D4, with estimated thermal terms, judges which minima off the path are so reached. But where such a minimum seemed deep enough to raise the barrier, and its way in lay within about 30 kJ/mol of that top, ωB97M-V at 25 °C settles it for all methods. Every method's barrier is along the path that is lowest by ωB97M-V, which needn't be its own lowest. Rates are Eyring's, with no tunnelling or recrossing. The continuum is that of pure water at 25 °C at every temperature, which is a rough stand-in for a hot or concentrated bath, and its own entropy is counted in the energy. Bringing molecules together costs a gas's entropy here, so a barrier from the separate reactants probably grows too fast with temperature, by roughly 15 kJ/mol in 100 K, and these rates give no reliable activation energy."}, "known_errors": "These calculations missed their check against measurements, in every method. On 31 measured rates of molecules in water, ωB97M-V's barriers are 13 kJ/mol (17%) off on average, which is over a hundredfold in rate. It orders 49 of 53 clearly different pairs of molecules' rates rightly, but its differences are about as far off as the measured ones are large. Against 19 etch rates of Si, Ge and their compounds, each taken as one site's barrier, it's 27 kJ/mol (30%) off, and orders only 16 of 21 clear pairs rightly, so it doesn't predict selectivities. Its 22 activation energies are 30 kJ/mol (51%) too low on average. No molecule tested an oxidation, fluoride's attack on Si, or any bond of Si or Ge but Si–O, and nothing tested HfO₂, ZrO₂, a low-k film or any III–V compound but AlN. For metals, ωB97M-V's barriers are 15 kJ/mol (29%) too low on average for eight exchanges on dissolved Al and Ga. Against nine etch rates of metals' oxides they are 44 (54%) too low, and order only 8 of 14 clear pairs rightly. In our oxidations by peroxides, ωB97M-V is on average 14 kJ/mol (about 12% of the barrier) above CCSD(T) at 100 highest saddles whose O–O is over 1.7 Å, by up to 49, but on average level with it at 292 shorter ones. So a barrier with a long O–O is probably too high, and its choice between two mechanisms with unlike O–O lengths is unreliable. The products' complex is the lowest oxidised form that was found, which may lie further steps beyond the last saddle. In our own tests, three new searches in place of the one, with an earlier and less thorough way of following them up, moved 102 barriers by 4 kJ/mol (6%) on average, 13 of them by over 10, and by at most 26. Converging and vibrating the structures again in a triple-zeta basis on every atom moved 21 smaller cases' barriers by 1.2 kJ/mol (1.4%) on average, and by at most 4. The forces leave out the grid's response. Adding it, on a finer grid, moved 34 structures' free energies by 0.3 kJ/mol on average (0.4% of a typical barrier), and by at most 3.", "separate_reactants": {"about": "The zero of every level is the cluster alone at 1 mol/L, and the etchant together with its waters at 1 mol/L, each in the continuum. Its metal has taken up no more water there, so the other levels include any that it then binds.", "cluster": {"centre": "Ga2", "centre's_charge": 1.0, "centre's_neighbours": [{"atoms": "Ga2–Sb5", "group": "SbH₂, which leaves", "length_ang": 2.626, "bond_order": 0.97, "charge": 0.12}, {"atoms": "Ga2–O1", "group": "OH", "length_ang": 1.858, "bond_order": 0.68, "charge": -0.94, "hydrogen_bonds_accepted": 0, "angle_from_the_leaving_atom": 124}, {"atoms": "Ga2–O3", "group": "OH₂", "length_ang": 2.106, "bond_order": 0.33, "charge": -0.68, "hydrogen_bonds_accepted": 0, "angle_from_the_leaving_atom": 106}, {"atoms": "Ga2–O4", "group": "OH", "length_ang": 1.86, "bond_order": 0.68, "charge": -0.95, "hydrogen_bonds_accepted": 0, "angle_from_the_leaving_atom": 123}], "highest_filled_eV": -8.536, "lowest_empty_eV": 0.557}, "etchant_with_its_waters": {"molecules": "H₂O₂ + 3 H₂O", "highest_filled_eV": -10.452}}, "mechanism": "oxidation in several steps", "lowest_path_found": [{"point": "the reactants' complex", "molecules": "GaSbH₆O₃ + H₂O₂ + 3 H₂O", "free_energy_at_25_C_kJ_per_mol": {"ωB97M-V": 1.4, "PBE0-D3(BJ)": -10.3, "r²SCAN-D4": -12.9, "LC-ωPBE-D3(BJ)": 0.0, "ωB97M-V in C-PCM": -12.6}, "energy_without_thermal_terms_by_ωB97M-V_kJ_per_mol": -66.9, "centre": "Ga2", "centre's_charge": 0.99, "centre's_neighbours": [{"atoms": "Ga2–Sb5", "group": "SbH₂, which leaves", "length_ang": 2.626, "bond_order": 0.98, "charge": 0.13}, {"atoms": "Ga2–O1", "group": "OH", "length_ang": 1.882, "bond_order": 0.62, "charge": -0.88, "hydrogen_bonds_accepted": 1, "angle_from_the_leaving_atom": 121}, {"atoms": "Ga2–O3", "group": "OH", "length_ang": 1.888, "bond_order": 0.61, "charge": -0.89, "hydrogen_bonds_accepted": 1, "angle_from_the_leaving_atom": 120}, {"atoms": "Ga2–O4", "group": "OH₂", "length_ang": 1.991, "bond_order": 0.43, "charge": -0.72, "hydrogen_bonds_accepted": 0, "angle_from_the_leaving_atom": 110}]}, {"point": "saddle 1", "what": "Between the two ends of its descents, Ga2–O6 forms, Ga2–O4 breaks, H17 moves from O6 to O8, H19 moves from O8 to O10 and H24 moves from O10 to O1.", "unstable_mode_per_cm": "698i", "that_mode_mostly_changes": ["O8–H19", "O10–H19"], "free_energy_at_25_C_kJ_per_mol": {"ωB97M-V": 47.0, "PBE0-D3(BJ)": 38.0, "r²SCAN-D4": 21.6, "LC-ωPBE-D3(BJ)": 44.6, "ωB97M-V in C-PCM": 38.2}, "energy_without_thermal_terms_by_ωB97M-V_kJ_per_mol": -8.3, "centre": "Ga2", "centre's_charge": 0.93, "centre's_neighbours": [{"atoms": "Ga2–Sb5", "group": "SbH₂, which leaves", "length_ang": 2.64, "bond_order": 0.94, "charge": 0.09}, {"atoms": "Ga2–O1", "group": "OH", "length_ang": 1.923, "bond_order": 0.53, "charge": -0.85, "hydrogen_bonds_accepted": 2, "angle_from_the_leaving_atom": 122}, {"atoms": "Ga2–O3", "group": "OH", "length_ang": 1.888, "bond_order": 0.62, "charge": -0.89, "hydrogen_bonds_accepted": 1, "angle_from_the_leaving_atom": 126}, {"atoms": "Ga2–O4", "group": "OH₂", "length_ang": 2.419, "bond_order": 0.2, "charge": -0.73, "hydrogen_bonds_accepted": 0, "angle_from_the_leaving_atom": 93}, {"atoms": "Ga2–O6", "group": "O(O)", "length_ang": 2.034, "bond_order": 0.43, "charge": -0.51, "hydrogen_bonds_accepted": 1, "angle_from_the_leaving_atom": 97}], "other_changing_bonds": [{"atoms": "O1–H24", "length_ang": 1.472, "bond_order": 0.22}, {"atoms": "O6–H17", "length_ang": 1.471, "bond_order": 0.22}, {"atoms": "O8–H17", "length_ang": 1.051, "bond_order": 0.62}, {"atoms": "O8–H19", "length_ang": 1.234, "bond_order": 0.4}, {"atoms": "O10–H19", "length_ang": 1.187, "bond_order": 0.44}, {"atoms": "O10–H24", "length_ang": 1.05, "bond_order": 0.61}]}, {"point": "intermediate 1", "what": "an intermediate with the bond whole, and a new group other than water on the metal", "molecules": "GaSbH₆O₄ + 4 H₂O", "free_energy_at_25_C_kJ_per_mol": {"ωB97M-V": 2.6, "PBE0-D3(BJ)": -6.0, "r²SCAN-D4": -12.4, "LC-ωPBE-D3(BJ)": 3.5, "ωB97M-V in C-PCM": -7.6}, "energy_without_thermal_terms_by_ωB97M-V_kJ_per_mol": -63.1, "centre": "Ga2", "centre's_charge": 0.95, "centre's_neighbours": [{"atoms": "Ga2–Sb5", "group": "SbH₂, which leaves", "length_ang": 2.62, "bond_order": 1.0, "charge": 0.16}, {"atoms": "Ga2–O1", "group": "OH₂", "length_ang": 1.994, "bond_order": 0.43, "charge": -0.72, "hydrogen_bonds_accepted": 0, "angle_from_the_leaving_atom": 110}, {"atoms": "Ga2–O3", "group": "OH", "length_ang": 1.87, "bond_order": 0.65, "charge": -0.88, "hydrogen_bonds_accepted": 1, "angle_from_the_leaving_atom": 128}, {"atoms": "Ga2–O6", "group": "O(O)", "length_ang": 1.927, "bond_order": 0.56, "charge": -0.53, "hydrogen_bonds_accepted": 1, "angle_from_the_leaving_atom": 109}], "imaginary_modes_counted_as_real_per_cm": ["22i"]}, {"point": "saddle 2", "what": "Between the two ends of its descents, Ga2–O7 forms, Sb5–O6 forms, Ga2–Sb5 breaks and O6–O7 breaks.", "unstable_mode_per_cm": "536i", "that_mode_mostly_changes": ["O6–O7", "Sb5–O6"], "free_energy_at_25_C_kJ_per_mol": {"ωB97M-V": 106.3, "PBE0-D3(BJ)": 82.1, "r²SCAN-D4": 44.6, "LC-ωPBE-D3(BJ)": 128.8, "ωB97M-V in C-PCM": 104.7}, "energy_without_thermal_terms_by_ωB97M-V_kJ_per_mol": 44.9, "centre": "Ga2", "centre's_charge": 1.05, "centre's_neighbours": [{"atoms": "Ga2–Sb5", "group": "SbH₂, which leaves", "length_ang": 2.718, "bond_order": 0.75, "charge": 0.23}, {"atoms": "Ga2–O1", "group": "OH", "length_ang": 1.863, "bond_order": 0.63, "charge": -0.85, "hydrogen_bonds_accepted": 2, "angle_from_the_leaving_atom": 122}, {"atoms": "Ga2–O3", "group": "OH", "length_ang": 1.86, "bond_order": 0.67, "charge": -0.88, "hydrogen_bonds_accepted": 1, "angle_from_the_leaving_atom": 125}, {"atoms": "Ga2–O6", "group": "O(O)", "length_ang": 1.892, "bond_order": 0.59, "charge": -0.51, "hydrogen_bonds_accepted": 1, "angle_from_the_leaving_atom": 74}, {"atoms": "Ga2–O7", "group": "OH₂(O)", "length_ang": 3.138, "bond_order": 0.04, "charge": -0.45, "hydrogen_bonds_accepted": 0, "angle_from_the_leaving_atom": 103}], "other_changing_bonds": [{"atoms": "Sb5–O6", "length_ang": 2.864, "bond_order": 0.21}, {"atoms": "O6–O7", "length_ang": 1.738, "bond_order": 0.66}]}, {"point": "the products' complex", "molecules": "GaSbH₆O₄ + 4 H₂O", "free_energy_at_25_C_kJ_per_mol": {"ωB97M-V": -345.6, "PBE0-D3(BJ)": -335.3, "r²SCAN-D4": -349.4, "LC-ωPBE-D3(BJ)": -347.9, "ωB97M-V in C-PCM": -335.1}, "energy_without_thermal_terms_by_ωB97M-V_kJ_per_mol": -407.6, "centre": "Ga2", "centre's_charge": 1.36, "centre's_neighbours": [{"atoms": "Ga2–Sb5", "group": "SbH₂(O), which leaves", "length_ang": 3.57, "bond_order": 0.03, "charge": 0.87}, {"atoms": "Ga2–O1", "group": "OH", "length_ang": 1.851, "bond_order": 0.65, "charge": -0.89, "hydrogen_bonds_accepted": 1}, {"atoms": "Ga2–O3", "group": "OH", "length_ang": 1.838, "bond_order": 0.71, "charge": -0.93, "hydrogen_bonds_accepted": 0}, {"atoms": "Ga2–O4", "group": "OH", "length_ang": 1.862, "bond_order": 0.61, "charge": -0.86, "hydrogen_bonds_accepted": 2}, {"atoms": "Ga2–O6", "group": "OH(Sb)", "length_ang": 1.925, "bond_order": 0.48, "charge": -0.82, "hydrogen_bonds_accepted": 0}]}], "barrier": {"at_25_C_kJ_per_mol": {"ωB97M-V": 106.3, "PBE0-D3(BJ)": 92.4, "r²SCAN-D4": 57.5, "LC-ωPBE-D3(BJ)": 128.8, "ωB97M-V in C-PCM": 117.3}, "range_over_the_methods_kJ_per_mol": 71.3, "that_range_as_percent_of_ωB97M-V's_barrier": 67, "by_ωB97M-V_it_runs": "from the separate reactants to saddle 2", "its_parts_by_ωB97M-V_kJ_per_mol": {"energy_in_a_vacuum": -55.6, "the_continuum": 100.5, "zero_point_energy": 2.7, "thermal_enthalpy": -3.2, "minus_T_times_entropy": 62.0}, "the_same_rise_by_the_structures'_B3LYP-D4_kJ_per_mol": 65.1}, "rates": [{"celsius": 25, "barrier_by_ωB97M-V_kJ_per_mol": 106.3, "log10_of_the_rate_per_second_with_1_mol_per_L_of_etchant": {"ωB97M-V": -5.8, "PBE0-D3(BJ)": -3.4, "r²SCAN-D4": 2.7, "LC-ωPBE-D3(BJ)": -9.8, "ωB97M-V in C-PCM": -7.8}}, {"celsius": 80, "barrier_by_ωB97M-V_kJ_per_mol": 118.2, "log10_of_the_rate_per_second_with_1_mol_per_L_of_etchant": {"ωB97M-V": -4.6, "PBE0-D3(BJ)": -1.0, "r²SCAN-D4": 4.3, "LC-ωPBE-D3(BJ)": -7.9, "ωB97M-V in C-PCM": -4.5}}], "another_path": {"mechanism": "oxidation in several steps", "points": ["the reactants' complex", {"point": "saddle 3", "what": "Between the two ends of its descents, Ga2–O6 forms and Ga2–O4 breaks.", "unstable_mode_per_cm": "76i", "that_mode_mostly_changes": ["Ga2–O4"], "free_energy_at_25_C_kJ_per_mol": {"ωB97M-V": 30.9, "PBE0-D3(BJ)": 26.0, "r²SCAN-D4": 20.8, "LC-ωPBE-D3(BJ)": 32.2, "ωB97M-V in C-PCM": 21.1}, "energy_without_thermal_terms_by_ωB97M-V_kJ_per_mol": -32.1, "centre": "Ga2", "centre's_charge": 0.93, "centre's_neighbours": [{"atoms": "Ga2–Sb5", "group": "SbH₂, which leaves", "length_ang": 2.614, "bond_order": 1.02, "charge": 0.19}, {"atoms": "Ga2–O1", "group": "OH", "length_ang": 1.892, "bond_order": 0.59, "charge": -0.86, "hydrogen_bonds_accepted": 2, "angle_from_the_leaving_atom": 120}, {"atoms": "Ga2–O4", "group": "OH₂", "length_ang": 2.952, "bond_order": 0.09, "charge": -0.79, "hydrogen_bonds_accepted": 0, "angle_from_the_leaving_atom": 84}, {"atoms": "Ga2–O6", "group": "OH(O)", "length_ang": 2.183, "bond_order": 0.3, "charge": -0.37, "hydrogen_bonds_accepted": 0, "angle_from_the_leaving_atom": 101}, {"atoms": "Ga2–O9", "group": "OH", "length_ang": 1.857, "bond_order": 0.67, "charge": -0.87, "hydrogen_bonds_accepted": 1, "angle_from_the_leaving_atom": 131}]}, {"point": "intermediate 2", "what": "an intermediate with the bond whole, and a new group other than water on the metal", "molecules": "GaSbH₆O₄ + 4 H₂O", "free_energy_at_25_C_kJ_per_mol": {"ωB97M-V": 18.6, "PBE0-D3(BJ)": 8.0, "r²SCAN-D4": 2.5, "LC-ωPBE-D3(BJ)": 19.1, "ωB97M-V in C-PCM": 8.4}, "energy_without_thermal_terms_by_ωB97M-V_kJ_per_mol": -48.3, "centre": "Ga2", "centre's_charge": 0.96, "centre's_neighbours": [{"atoms": "Ga2–Sb5", "group": "SbH₂, which leaves", "length_ang": 2.621, "bond_order": 0.99, "charge": 0.17}, {"atoms": "Ga2–O1", "group": "OH", "length_ang": 1.889, "bond_order": 0.59, "charge": -0.85, "hydrogen_bonds_accepted": 2, "angle_from_the_leaving_atom": 119}, {"atoms": "Ga2–O3", "group": "OH", "length_ang": 1.862, "bond_order": 0.67, "charge": -0.88, "hydrogen_bonds_accepted": 1, "angle_from_the_leaving_atom": 125}, {"atoms": "Ga2–O6", "group": "OH(O)", "length_ang": 2.063, "bond_order": 0.37, "charge": -0.38, "hydrogen_bonds_accepted": 0, "angle_from_the_leaving_atom": 105}]}, {"point": "saddle 4", "what": "Between the two ends of its descents, Sb5–O6 forms, Ga2–Sb5 breaks, O6–O7 breaks, H17 moves from O6 to O9 and H22 moves from O9 to O7.", "unstable_mode_per_cm": "490i", "that_mode_mostly_changes": ["O6–O7", "Sb5–O6"], "free_energy_at_25_C_kJ_per_mol": {"ωB97M-V": 119.1, "PBE0-D3(BJ)": 88.7, "r²SCAN-D4": 37.7, "LC-ωPBE-D3(BJ)": 142.7, "ωB97M-V in C-PCM": 113.3}, "energy_without_thermal_terms_by_ωB97M-V_kJ_per_mol": 60.0, "centre": "Ga2", "centre's_charge": 1.05, "centre's_neighbours": [{"atoms": "Ga2–Sb5", "group": "SbH₂, which leaves", "length_ang": 2.775, "bond_order": 0.68, "charge": 0.17}, {"atoms": "Ga2–O1", "group": "OH", "length_ang": 1.851, "bond_order": 0.69, "charge": -0.94, "hydrogen_bonds_accepted": 0, "angle_from_the_leaving_atom": 115}, {"atoms": "Ga2–O3", "group": "OH", "length_ang": 1.88, "bond_order": 0.6, "charge": -0.89, "hydrogen_bonds_accepted": 1, "angle_from_the_leaving_atom": 129}, {"atoms": "Ga2–O4", "group": "OH₂", "length_ang": 2.114, "bond_order": 0.32, "charge": -0.71, "hydrogen_bonds_accepted": 0, "angle_from_the_leaving_atom": 88}, {"atoms": "Ga2–O6", "group": "OH(O)", "length_ang": 2.009, "bond_order": 0.4, "charge": -0.45, "hydrogen_bonds_accepted": 0, "angle_from_the_leaving_atom": 74}], "other_changing_bonds": [{"atoms": "Sb5–O6", "length_ang": 2.933, "bond_order": 0.2}, {"atoms": "O6–O7", "length_ang": 1.775, "bond_order": 0.7}]}, "the products' complex"], "barrier_at_25_C_kJ_per_mol": {"ωB97M-V": 119.1, "PBE0-D3(BJ)": 98.9, "r²SCAN-D4": 50.6, "LC-ωPBE-D3(BJ)": 142.7, "ωB97M-V in C-PCM": 126.0}}, "rival_saddles": [{"between_the_same_states_as": "saddle 2", "point": "saddle 5", "what": "Between the two ends of its descents, Ga2–O7 forms, Sb5–O6 forms, Ga2–Sb5 breaks and O6–O7 breaks.", "unstable_mode_per_cm": "535i", "that_mode_mostly_changes": ["O6–O7", "Sb5–O6"], "free_energy_at_25_C_kJ_per_mol": {"ωB97M-V": 108.6, "PBE0-D3(BJ)": 84.4, "r²SCAN-D4": 47.1, "LC-ωPBE-D3(BJ)": 131.2, "ωB97M-V in C-PCM": 105.6}, "energy_without_thermal_terms_by_ωB97M-V_kJ_per_mol": 46.6, "centre": "Ga2", "centre's_charge": 1.05, "centre's_neighbours": [{"atoms": "Ga2–Sb5", "group": "SbH₂, which leaves", "length_ang": 2.717, "bond_order": 0.75, "charge": 0.23}, {"atoms": "Ga2–O1", "group": "OH", "length_ang": 1.864, "bond_order": 0.63, "charge": -0.85, "hydrogen_bonds_accepted": 2, "angle_from_the_leaving_atom": 122}, {"atoms": "Ga2–O3", "group": "OH", "length_ang": 1.86, "bond_order": 0.67, "charge": -0.88, "hydrogen_bonds_accepted": 1, "angle_from_the_leaving_atom": 125}, {"atoms": "Ga2–O6", "group": "O(O)", "length_ang": 1.892, "bond_order": 0.59, "charge": -0.51, "hydrogen_bonds_accepted": 1, "angle_from_the_leaving_atom": 74}, {"atoms": "Ga2–O7", "group": "OH₂(O)", "length_ang": 3.14, "bond_order": 0.04, "charge": -0.45, "hydrogen_bonds_accepted": 0, "angle_from_the_leaving_atom": 103}], "other_changing_bonds": [{"atoms": "Sb5–O6", "length_ang": 2.865, "bond_order": 0.21}, {"atoms": "O6–O7", "length_ang": 1.737, "bond_order": 0.67}]}], "net_reaction": {"about": "That bond's reaction with the neutral reagent, between separate molecules in the continuum with no explicit water, each at 1 mol/L but for water, which is pure. The form of [OH][Ga]([OH])(<-[OH2])[O][SbH2] that is used has OH(Ga) and OH(Ga)(Sb) in place of the named form's O(Ga)(Sb) and OH₂(Ga), since none was found that is clearly lower by ωB97M-V. The path's own products may differ from these, as by taking up water. Against eight measured equilibria, ωB97M-V's net reactions are 28 kJ/mol (109%) too favourable for the four in which HF replaces a borate's OH, and 6 (47%) off on average for the rest.", "smiles": "OO + [OH][Ga]([OH])(<-[OH2])[SbH2] >> O + [OH][Ga]([OH])(<-[OH2])[O][SbH2]", "free_energy_at_25_C_kJ_per_mol": {"ωB97M-V": -344.0, "PBE0-D3(BJ)": -326.0, "r²SCAN-D4": -337.3, "LC-ωPBE-D3(BJ)": -346.4, "CCSD(T)": -354.1, "ωB97M-V in C-PCM": -327.0}, "energy_without_thermal_terms_by_ωB97M-V_kJ_per_mol": -354.5}, "other_saddles_or_held_points": {"about": "These are the structures' own B3LYP-D4 energies, with no thermal terms, above the reactants' complex. None is on the paths above.", "list": [{"between": ["intermediate 2", "intermediate 1"], "is_a_saddle": true, "energy_kJ_per_mol": 55.5, "changing_bonds_ang": ["O–H 1.47", "O–H 1.47", "O–H 1.05", "O–H 1.18", "O–H 1.24", "O–H 1.05"]}, {"between": ["the reactants' complex", "the products' complex"], "is_a_saddle": true, "energy_kJ_per_mol": 89.7, "changing_bonds_ang": ["Ga–Sb 2.76", "Ga–O 2.10", "Sb–O 2.94", "O–O 1.76"]}]}, "starts_in_the_search": 10356, "doubts": ["Some of these results are doubtful; see the notes after them."], "series": ["Ga(OH)₂(H₂O) bound to an element of group V, in which what changes is the group that leaves", "M(OH)₂(H₂O)–SbH₂, in which what changes is the element M", "Ga(OH)₂(H₂O)–SbH₂ with each etchant"], "structures_ang": {"the separate cluster": ["O 2.271 0.459 0.178", "Ga 0.428 0.553 -0.038", "O 0.137 -1.399 -0.771", "O 0.292 1.519 -1.622", "Sb -1.274 0.820 1.944", "H 2.508 0.065 1.030", "H 0.437 -1.525 -1.690", "H -0.796 -1.676 -0.758", "H -0.625 1.777 -1.798", "H -0.851 -0.734 2.546", "H -2.528 0.141 0.980"], "the reactants' complex": ["O 1.758 -0.387 -1.903", "Ga 0.410 0.854 -1.474", "O -1.163 -0.164 -1.245", "O 1.068 1.099 0.389", "Sb 0.285 3.182 -2.682", "O 2.184 -1.195 1.197", "O 2.683 -1.887 0.032", "O 0.027 -2.553 1.912", "O -0.841 1.595 2.141", "O -1.871 -0.740 1.220", "H 1.566 -0.868 -2.722", "H -1.907 0.261 -1.698", "H 1.507 0.270 0.738", "H 0.361 1.356 1.057", "H -0.455 2.460 -4.058", "H -1.255 3.493 -1.979", "H 1.384 -1.745 1.462", "H 2.313 -1.335 -0.734", "H -0.098 -3.347 1.370", "H -0.723 -1.951 1.668", "H -1.400 2.347 1.893", "H -1.368 0.789 1.910", "H -2.806 -0.994 1.249", "H -1.660 -0.539 0.255"], "saddle 1": ["O -0.540 1.499 0.278", "Ga 0.545 -0.049 -0.074", "O 2.375 0.401 0.041", "O 0.744 -0.034 2.337", "Sb -0.452 -2.494 -0.122", "O 0.289 0.365 -2.049", "O 0.375 1.806 -2.274", "O -2.148 -0.061 -2.501", "O 3.405 -0.768 2.183", "O -2.880 0.889 -0.403", "H -0.408 1.838 1.176", "H 2.786 0.359 -0.835", "H 1.647 -0.395 2.502", "H 3.519 -1.717 2.027", "H -1.738 -2.025 0.922", "H 0.497 -3.003 1.221", "H -1.114 0.084 -2.390", "H -0.007 2.154 -1.436", "H -2.595 0.412 -1.452", "H -2.438 0.485 -3.250", "H 3.159 -0.383 1.294", "H 0.135 -0.718 2.657", "H -3.209 0.178 0.172", "H -1.945 1.177 -0.022"], "intermediate 1": ["O -0.004 -0.399 1.690", "Ga -0.157 -1.044 -0.191", "O 1.550 -1.777 -0.405", "O -2.088 2.163 -0.178", "Sb -2.467 -2.221 -0.570", "O -0.128 0.609 -1.182", "O 1.103 1.381 -1.096", "O -2.265 0.849 2.186", "O 2.757 -0.356 -2.308", "O 1.873 1.446 1.522", "H 2.774 1.100 1.607", "H 1.510 -2.742 -0.480", "H -2.854 2.065 -0.764", "H -1.368 1.617 -0.596", "H -1.813 -3.164 -1.851", "H -2.056 -3.435 0.577", "H -2.288 1.388 1.351", "H 1.699 1.489 0.548", "H -0.849 0.075 1.969", "H -2.230 1.492 2.910", "H 2.459 -0.636 -3.186", "H 1.741 0.842 -1.642", "H 0.737 0.275 1.762", "H 2.365 -1.018 -1.671"], "saddle 2": ["O 0.269 -0.593 1.708", "Ga -0.093 -1.253 0.004", "O 1.302 -2.399 -0.442", "O -1.901 2.204 -0.086", "Sb -2.627 -1.433 -0.961", "O -0.295 0.216 -1.170", "O 1.037 1.306 -1.417", "O -1.956 0.924 2.433", "O 2.741 -0.597 -1.899", "O 1.371 1.804 1.107", "H 0.769 2.497 1.420", "H 1.013 -3.087 -1.062", "H -2.753 2.179 -0.545", "H -1.366 1.494 -0.513", "H -2.088 -2.870 -1.744", "H -2.857 -2.297 0.517", "H -2.021 1.419 1.587", "H 1.191 1.577 -0.443", "H 0.756 -1.214 2.270", "H -1.182 0.336 2.288", "H 2.326 -1.333 -1.374", "H 1.758 0.615 -1.632", "H 0.995 0.953 1.456", "H 3.612 -0.449 -1.498"], "the products' complex": ["O -0.551 -2.141 -0.691", "Ga -1.226 -0.418 -0.744", "O -2.774 -0.278 -1.725", "O -1.306 0.209 1.006", "Sb -0.206 2.629 -2.299", "O 0.106 0.672 -1.607", "O 2.271 0.520 -0.150", "O 1.778 -2.081 0.624", "O 0.695 1.953 1.589", "O 0.113 -1.355 2.812", "H -0.508 -2.534 -1.576", "H -2.950 0.647 -1.955", "H 1.856 1.041 0.579", "H -2.196 0.499 1.256", "H -1.671 2.759 -1.408", "H -1.066 2.022 -3.657", "H 0.992 0.611 -1.115", "H 2.225 -0.419 0.150", "H 2.338 -2.853 0.459", "H 0.954 -2.206 0.076", "H 0.868 1.872 2.538", "H -0.082 1.359 1.417", "H 0.794 -1.700 2.199", "H -0.455 -0.807 2.223"], "saddle 3": ["O 0.474 -0.187 -1.417", "Ga -0.203 -0.581 0.305", "O 0.821 3.211 0.981", "O 2.291 -2.146 0.509", "Sb -1.346 -2.889 0.750", "O -1.932 0.628 -0.256", "O -1.955 0.754 -1.694", "O -1.817 3.088 0.487", "O 0.628 0.605 1.468", "O 1.649 -2.499 -2.196", "H 1.157 0.502 -1.386", "H 0.825 2.230 1.168", "H 1.852 -2.815 1.055", "H 2.114 -2.425 -0.418", "H -0.278 -3.225 2.055", "H -2.476 -2.157 1.820", "H -1.884 1.606 0.058", "H -2.096 3.675 -0.232", "H -0.844 3.260 0.616", "H -1.010 0.495 -1.903", "H 0.528 0.347 2.397", "H 1.380 3.324 0.197", "H 0.950 -3.156 -2.335", "H 1.169 -1.645 -2.029"], "intermediate 2": ["O 0.099 -1.387 -0.494", "Ga 0.494 -0.533 1.143", "O 2.310 -0.141 1.019", "O 3.466 0.569 -1.296", "Sb -0.716 -1.323 3.330", "O -0.355 1.290 0.684", "O 0.228 2.183 -0.285", "O -2.520 -1.348 -1.054", "O -2.792 1.091 0.013", "O 0.866 0.526 -2.242", "H 0.495 -2.270 -0.554", "H 2.676 0.213 1.843", "H 3.100 0.295 -0.410", "H 4.046 -0.158 -1.567", "H -2.204 -0.699 2.736", "H -0.358 0.170 4.105", "H -1.362 1.236 0.435", "H 0.435 1.582 -1.072", "H -2.619 -1.356 -2.018", "H -1.539 -1.419 -0.888", "H -2.800 0.183 -0.403", "H -3.363 1.026 0.794", "H 0.572 -0.275 -1.737", "H 1.840 0.543 -2.083"], "saddle 4": ["O -0.078 1.545 -2.794", "Ga 0.069 0.557 -1.235", "O 0.718 1.489 0.263", "O 2.005 -0.218 -1.577", "Sb -0.914 -2.035 -1.372", "O -1.857 0.653 -0.671", "O -2.711 2.156 -0.269", "O 0.674 -0.306 2.185", "O -2.066 -0.176 1.847", "O 2.471 -1.674 0.582", "H 0.781 1.641 -3.231", "H 1.638 1.762 0.126", "H 2.040 -0.805 -2.351", "H 2.257 -0.790 -0.786", "H -2.621 -1.912 -1.360", "H -0.862 -2.391 0.302", "H -1.953 0.302 0.274", "H 0.734 0.452 1.525", "H 1.021 0.038 3.022", "H -3.073 2.273 -1.163", "H -1.115 -0.275 2.097", "H -2.395 0.556 2.390", "H 1.874 -1.257 1.251", "H 3.365 -1.582 0.944"], "saddle 5": ["O 0.199 -0.518 1.739", "Ga -0.134 -1.219 0.045", "O 1.287 -2.344 -0.370", "O -2.000 2.207 -0.124", "Sb -2.655 -1.462 -0.939", "O -0.351 0.226 -1.157", "O 0.966 1.325 -1.431", "O -2.079 0.944 2.405", "O 2.664 -0.578 -1.924", "O 1.277 1.875 1.083", "H 0.956 1.011 1.456", "H 1.009 -3.067 -0.953", "H -2.848 2.159 -0.590", "H -1.448 1.499 -0.535", "H -2.074 -2.888 -1.712", "H -2.879 -2.325 0.541", "H -2.137 1.435 1.557", "H 1.138 1.603 -0.461", "H 0.679 -1.125 2.322", "H -1.284 0.380 2.280", "H 2.271 -1.299 -1.363", "H 1.686 0.636 -1.654", "H 2.206 1.945 1.348", "H 3.550 -0.419 -1.563"]}, "notes_on_the_results": {"doubts": ["For saddle 4: Its closed shell is unstable: letting the spins polarise lowers PBE0's energy by 0.02 eV in a small basis, but the energies are the closed shell's.", "The structures' own method gives a barrier 41 kJ/mol lower, so ωB97M-V's own saddle may lie elsewhere."]}, "run_times": ["search by a learned potential (OrbMol-v2) plus a model of solvation, 2 runs (24 atoms): 306 to 458 s each on 32 vCPUs (AMD EPYC, Intel Xeon).", "convergence of saddles, with the descents to their ends, by B3LYP-D4 in C-PCM water, in PySCF, 13 runs (24 atoms): 384 to 1,159 s each on 8 vCPUs (AMD EPYC, Intel Xeon).", "relaxation of the lowest candidates by B3LYP-D4 in C-PCM water, in PySCF, 4 runs (24 atoms): 327 to 621 s each on 8 vCPUs (AMD EPYC).", "vibrations by B3LYP-D4 in C-PCM water, in PySCF, 13 runs (12 to 24 atoms): 78 to 1,042 s each on 16 vCPUs (AMD EPYC, Intel Xeon).", "def2-TZVPD single points in PySCF, in four functionals in SMD water, and in ωB97M-V also in C-PCM and a vacuum, 18 runs (3 to 24 atoms): 18 to 1,516 s each on 4 vCPUs (AMD EPYC, Intel Xeon).", "search by a learned potential (OrbMol-v2) plus a model of solvation, 8 runs (11 to 24 atoms): 40 to 1,574 s each on 16 vCPUs (AMD EPYC, Intel Xeon).", "relaxation of the lowest candidates by B3LYP-D4 in C-PCM water, in PySCF, 6 runs (3 to 13 atoms): 17 to 237 s each on 4 vCPUs (AMD EPYC, Intel Xeon).", "vibrations by B3LYP-D4 in C-PCM water, in PySCF, 4 runs (3 to 13 atoms): 7 to 297 s each on 4 vCPUs (AMD EPYC, Intel Xeon).", "search by a learned potential (OrbMol-v2) plus a model of solvation, 2 runs (3 to 4 atoms): 10 to 60 s each on 4 vCPUs (AMD EPYC)."]}